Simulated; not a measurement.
{"formula": "VNi14Sn", "space_group": "P4/mmm", "property": "electric field gradients and quadrupole couplings", "method": {"name": "r²SCAN", "program": "our DFT code", "known_error": "In our tests on 74 crystals, none a known magnet or with a U, 83 quadrupole couplings lay typically 10% from the measured ones, but small ones can be far off, and in four salts with nearly degenerate d orbitals Fe's Mössbauer splittings were mostly 1.6 to 3 times too large."}, "notes": ["The gradients are for atoms at rest. Vzz is the tensor's principal value of largest size. A coupling is the size of eQVzz/h, for the isotope's tabulated quadrupole moment Q (Stone, IAEA, INDC(NDS)-0833, 2021). A site's number counts its element's sites in the structure's order.", "Spin–orbit coupling is left out, which can move the gradients at and beside Sn. In our tests it moved some heavy elements' by next to nothing, and Bi's in Bi₂Se₃ by over half.", "The gradients are those of the magnetic state, whose order, uneven filling of the orbitals or slight distortion can give a site a gradient or an asymmetry that the structure's symmetry forbids. Where it makes a site's atoms differ, the largest is given. An NQR line leaves out the hyperfine field of that order, which would split it.", "The remaining notes are on the crystal's structure and ground state.", "r²SCAN can give a metal moments that are too large, or that the real one lacks, and can choose the wrong order."], "caution": "Some of these results are doubtful; see the notes after them.", "structure": {"cell": {"a": 5.032, "c": 7.051}, "sites": [["V", "1a", 0, 0, 0], ["Ni", "1b", 0, 0, 0.5], ["Ni", "1d", 0.5, 0.5, 0.5], ["Ni", "2e", 0, 0.5, 0.5], ["Ni", "2f", 0, 0.5, 0], ["Ni", "8r", 0.2442, 0.2442, 0.2593], ["Sn", "1c", 0.5, 0.5, 0]], "relaxed_in": "r²SCAN", "starting_structure": "a calculated one from the Alexandria database"}, "values": {"sites": {"V": {"Vzz_1e21_V_per_m2": -1.3, "asymmetry": 0.0, "Vzz_axis": "along c", "isotope": "51V", "quadrupole_coupling_size_MHz": 1.63, "highest_NQR_line_MHz": 0.35}, "Ni1": {"Vzz_1e21_V_per_m2": 2.0, "asymmetry": 0.0, "isotope": "61Ni", "quadrupole_coupling_size_MHz": 7.83, "highest_NQR_line_MHz": 3.92}, "Ni2": {"Vzz_1e21_V_per_m2": -1.95, "asymmetry": 0.0, "isotope": "61Ni", "quadrupole_coupling_size_MHz": 7.66, "highest_NQR_line_MHz": 3.83}, "Ni3": {"Vzz_1e21_V_per_m2": 1.36, "asymmetry": 0.3, "isotope": "61Ni", "quadrupole_coupling_size_MHz": 5.34, "highest_NQR_line_MHz": 2.71}, "Ni4": {"Vzz_1e21_V_per_m2": -3.14, "asymmetry": 0.73, "isotope": "61Ni", "quadrupole_coupling_size_MHz": 12.3, "highest_NQR_line_MHz": 6.67}, "Ni5": {"Vzz_1e21_V_per_m2": 0.53, "asymmetry": 0.08, "isotope": "61Ni", "quadrupole_coupling_size_MHz": 2.06, "highest_NQR_line_MHz": 1.03}, "Sn": {"Vzz_1e21_V_per_m2": 2.16, "asymmetry": 0.0}}}, "ground_state": {"method": "r²SCAN", "program": "our DFT code", "energy_above_hull_meV_per_atom": 51, "magnetic_order": "ferrimagnetic"}, "notes_on_the_results": {"notes": ["By Löwdin's projections, V's d orbitals hold 3.91 electrons, and dxy + dx²−y² − (dxz + dyz)/2 − dz² is −0.04, with z along the axis of Vzz. These counts move charge from anions to cations, so they compare only between sites with like neighbours, and to about 0.03 electron. A positive imbalance makes Vzz more positive, but uneven p orbitals, which aren't counted, often outweigh it.", "The gradient at Ni1, Ni2, Ni3, Ni4 and Ni5 is less sure than the known error says. In our repeats of gradients over 0.3 × 10²¹ V/m² that passed our other checks, our DFT code's and VASP's sizes differed by over a quarter at 17 of 48 sites of Ni and 12 of 44 of Ir, against 4% of all others.", "At Ni1, Ni2, Ni3, Ni4, Ni5 and Sn, a coarser mesh of k-points may change the gradient by up to a quarter, or by 0.04 × 10²¹ V/m² where it is small."]}, "run_times": {"this_property": ["Our DFT code, r²SCAN single point with electric field gradients, 2 runs (16 atoms, spin-polarised): 50 s (490 k-points) and 2.0 min (1,134 k-points) on 16 vCPUs (Intel Xeon).", "Our DFT code, r²SCAN single point (16 atoms, 1,210 k-points, spin-polarised): 2.0 min on 16 vCPUs (Intel Xeon).", "Together these used 78 vCPU-minutes."]}}